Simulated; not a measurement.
{"formula": "Lu6Fe23", "space_group": "Fm-3m", "property": "Bader charges", "method": {"name": "r²SCAN, with Bader's analysis of the density", "program": "our DFT code", "known_error": "In our tests on over 100 crystals, our DFT code's and VASP's mean charges of an element differed by 0.01 e in the median, and by about 0.3 e at most, in perchlorates, where our DFT code's match a calculation with all the electrons."}, "notes": ["Sites are numbered by element in the order of the structure's list, and are given only where an element's atoms differ by 0.05 e or more.", "A Bader charge is not an oxidation state: in a salt it's usually smaller, and in an alloy it also counts how the atoms share the space.", "Our own script averages the atoms' charges, and gives any maximum of the density on a bond between two like atoms of a non-metal or metalloid to those atoms.", "Electrons between the atoms, as in an electride, count as an atom's unless the density has a maximum there.", "The remaining notes are on the crystal's structure and ground state.", "r²SCAN can give a metal moments that are too large, or that the real one lacks, and can choose the wrong order."], "values": {"mean_charges_e": {"Lu": 1.38, "Fe": -0.36}, "charges_of_unlike_sites_e": {"Fe1": -0.43, "Fe2": -0.44, "Fe3": -0.23, "Fe4": -0.42}, "mean_basin_volumes_Å3": {"Lu": 15.8, "Fe": 14.3}}, "structure": {"cell": {"a": 11.934}, "sites": [["Lu", "24e", 0.2914, 0, 0], ["Fe", "4a", 0, 0, 0], ["Fe", "24d", 0, 0.25, 0.25], ["Fe", "32f", 0.1217, 0.1217, 0.1217], ["Fe", "32f", 0.3252, 0.3252, 0.3252]], "relaxed_in": "r²SCAN", "starting_structure": "a calculated one from the Materials Project"}, "ground_state": {"method": "r²SCAN", "program": "our DFT code", "energy_above_hull_meV_per_atom": 0, "magnetic_order": "ferromagnetic"}, "run_times": {"this_property": ["Our DFT code, r²SCAN single point with Bader charges (29 atoms, 6×6×6 k-mesh, spin-polarised): 61 s on 16 vCPUs (AMD EPYC)."]}}